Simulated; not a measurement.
{"material": "amorphous Sb₃₄As₂₀Se₄₆", "nominal_atomic_percent": {"As": 20.0, "Sb": 34.0, "Se": 46.0}, "how_its_cells_were_made": "A learned potential (a NEP) cooled 6 melts of about 100 atoms (starting temperature 1200 K) at 0.7 K/ps, under 0.3 GPa, and another, PET-MAD, annealed them. VASP, in r²SCAN+rVV10 without spin, then relaxed each glass's atoms and volume at 0 K. The melts were cooled under a load, which was chosen to bring six trial glasses near their measured densities. So fast a quench leaves more disorder than a real glass has, and the composition may really crystallise or unmix.", "cell": "Number 6 of 6. One cell's values scatter about the glass's.", "atoms_in_the_cell": {"As": 20, "Sb": 34, "Se": 46}, "structure": {"method": "A learned potential's quench, last relaxed in r²SCAN+rVV10 by our DFT code.", "cubic_cell_side_angstrom": 14.393, "positions_angstrom": {"As": [[11.43, 13.14, 11.88], [1.21, 13.62, 5.81], [11.85, 1.72, 14.08], [8.89, 2.06, 10.05], [0.9, 6.08, 11.81], [8.4, 11.8, 6.41], [9.51, 4.45, 9.96], [9.74, 7.43, 8.56], [2.33, 12.99, 7.99], [8.66, 5.3, 7.81], [12.49, 12.45, 13.98], [1.96, 8.06, 10.56], [6.5, 2.02, 9.34], [10.78, 12.89, 1.24], [4.6, 13.31, 7.13], [2.44, 6.82, 2.49], [10.52, 3.46, 13.02], [14.34, 9.31, 9.66], [1.59, 9.41, 1.11], [9.15, 4.08, 0.61]], "Sb": [[14.24, 6.28, 2.02], [13.75, 4.07, 9.12], [12.65, 2.74, 2.05], [11.4, 6.01, 5.32], [2.82, 2.59, 7.14], [0.89, 12.07, 0.77], [7.73, 3.32, 4.67], [6.07, 12.03, 8.97], [7.23, 6.99, 1.35], [7.68, 9.76, 3.87], [3.14, 4.22, 1.8], [13.74, 13.27, 10.45], [8.44, 11.13, 13.51], [14.08, 2.23, 12.6], [5.91, 3.23, 13.45], [8.89, 1.47, 1.34], [7.87, 5.63, 11.79], [2.04, 11.42, 4.44], [11.67, 9.55, 6.06], [11.37, 10.53, 11.35], [5.1, 6.07, 4.59], [13.5, 2.58, 5.37], [9.73, 12.78, 8.63], [11.01, 10.34, 0.46], [4.89, 10.35, 0.54], [6.1, 5.79, 8.43], [3.09, 0.88, 4.91], [11.83, 5.79, 13.45], [5.92, 13.4, 3.83], [5.48, 14.33, 10.76], [9.55, 1.84, 7.37], [3.42, 9.24, 7.58], [12.45, 13.38, 3.34], [5.68, 14.04, 0.04]], "Se": [[12.34, 8.1, 4.0], [0.79, 14.29, 12.37], [12.0, 7.07, 7.7], [14.22, 0.37, 2.13], [10.93, 4.94, 1.95], [11.68, 11.05, 8.78], [10.57, 1.56, 3.32], [9.22, 8.75, 6.61], [7.78, 14.02, 5.62], [2.72, 6.95, 8.6], [0.44, 11.02, 11.32], [13.86, 5.13, 5.27], [5.56, 3.66, 6.03], [1.67, 2.99, 4.31], [0.3, 1.92, 7.66], [11.47, 3.53, 7.13], [13.0, 6.25, 11.04], [6.8, 9.06, 13.64], [3.0, 0.68, 9.09], [4.55, 5.32, 14.18], [0.83, 10.01, 7.56], [10.06, 11.31, 4.64], [13.97, 11.19, 2.91], [7.43, 0.24, 12.59], [0.81, 4.25, 0.59], [5.42, 3.6, 10.82], [2.52, 6.93, 4.87], [3.03, 12.59, 2.36], [4.82, 11.52, 5.4], [6.75, 7.46, 10.36], [9.2, 8.44, 2.28], [7.34, 11.84, 2.28], [5.45, 8.3, 2.79], [3.12, 8.89, 13.74], [7.94, 5.74, 3.8], [4.23, 10.39, 9.86], [11.34, 14.36, 7.4], [8.79, 10.44, 11.03], [5.97, 7.61, 6.53], [4.45, 12.24, 13.09], [1.63, 4.17, 10.48], [12.54, 2.21, 10.52], [3.98, 1.55, 13.9], [14.16, 8.2, 0.19], [6.65, 2.03, 2.66], [9.82, 7.24, 12.76]]}}, "density": {"method": "The volume that VASP's r²SCAN+rVV10 gave after the learned potential's quench.", "known_error": "It was about 4% under the measured density in 32 chalcogenide glasses and films.", "g_per_cm3": 5.16}, "thermal_conductivity": {"method": "Calculated by the harmonic theory of Allen and Feldman, in r²SCAN+rVV10 without spin, by our plane-wave PAW DFT code. That relaxed the cell's atoms again at its volume, to 0.003 eV/Å, and found its force constants by perturbation theory, at 300 eV and Γ. They were interpolated to 4×4×4 wavevectors, with the long-ranged forces of the Born charges. A mode's diffusivity sums its couplings to the others by the heat flux, and we gave that sum's delta function a Gaussian's standard deviation of 0.35 meV, which is four spacings of the lower half of the modes. The modes have Bose–Einstein statistics, and the structure is frozen at every temperature. Anharmonicity, the long free paths of sound waves, any electrons' heat and a film's interfaces are left out.", "known_error": "It usually reads low, and it failed its check on changes. For about 35 chalcogenide glasses and films at room temperature, it gave a median of about 0.75 of the measured value, and 0.6 to 1.15 for eight in ten. Most bulk selenides read about 0.7, as did Ge₂Sb₂Te₅, the best-measured film, while one laboratory's films and two Te-rich glasses mostly read high. It followed the changes among bulk Ge–Ga–Se glasses, but among like tellurides it did worse than assuming none. Other temperatures are unchecked, and many such glasses soften or crystallise below 600 K.", "at_300_k_w_per_m_k": 0.16, "along_x_y_and_z_at_300_k_w_per_m_k": [0.15, 0.166, 0.163], "by_temperature_w_per_m_k": {"100 K": 0.144, "150 K": 0.153, "200 K": 0.157, "250 K": 0.159, "300 K": 0.16, "400 K": 0.161, "500 K": 0.161, "600 K": 0.161}}, "dielectric_response": {"method": "Perturbation theory in r²SCAN+rVV10 by our DFT code, on one shifted k-point, with the ions' part from the harmonic modes at Γ. One soft mode can dominate that part in a cell.", "known_error": "These weren't checked against measurements, and defect levels in a quenched cell's gap can inflate them. In 99 chalcogenide cells the electronic constant was a median 6% above that of a method in VASP, and the static one 9%. In this cell, the program warned that the k-points may be too few for this response.", "electronic_dielectric_constant": 11.3, "static_dielectric_constant": 23.4, "mean_born_charges_e": {"As": 0.16, "Sb": 2.72, "Se": -2.08}}, "run_times": ["r²SCAN+rVV10 relaxation, perturbation theory with a field and Allen–Feldman sums in our DFT code (100 atoms): 1,130 s on 16 vCPUs (AMD EPYC)."]}